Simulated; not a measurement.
{"formula": "RbNp2SbS8", "space_group": "Cm", "property": "magnetic ground state among collinear orders", "method": {"name": "r²SCAN+rVV10", "program": "dft", "known_error": "On compounds of Ce, Yb and the actinides in our tests, it told rightly whether a magnet has a net moment or is an antiferromagnet in 29 of 41, and gave moments to 30 of 43 that have no magnetic order."}, "notes": ["The moments are spins alone, and a site's is that within a sphere whose radius is about 0.4 of its atom's shortest bond.", "A label such as S1 counts that element's sites, in the structure's order.", "The values with spin–orbit coupling rest on a further run, with no atom moved and the spins started along c. All the others leave it out. A small change in an actinide's spin doesn't show that the coupling matters little.", "A partly filled 5f shell has several states in r²SCAN, and a calculation can end in one that is up to 0.1 eV per atom above the lowest, with another gap and another ranking of the magnetic orders.", "The moments on neptunium are the spins alone, without the orbital moment, which opposes the spin and is usually as large or larger. The real moments on neptunium, and their order, may be quite different, or they may vanish.", "r²SCAN puts the filled 5f levels of neptunium too high and the empty ones too low, so the real gap may be much wider than r²SCAN's."], "caution": "Some of these results are doubtful; see the notes after them.", "values": {"magnetic_order": "ferromagnetic", "kind_of_order_is_decided_in_this_method": false, "net_moment_μB_per_formula_unit": 6.0, "magnetisation_T": 0.23, "site_moments_μB": {"Np": 2.93, "S1": -0.03, "S2": -0.03, "S3": -0.03, "S4": -0.03, "S5": -0.05}, "with_spin_orbit": {"sizes_of_spin_moments_μB": {"Np": 2.77}, "net_spin_moment_μB_per_formula_unit": 5.74}, "without_it_on_the_same_k_points": {"sizes_of_spin_moments_μB": {"Np": 2.93}, "net_spin_moment_μB_per_formula_unit": 6.0}, "list_of_orders": [{"order": "spins opposed in none of the Np–Np pairs at 4.00 Å, none at 5.51 Å, none at 5.59 Å and all at 7.16 Å", "energy_meV_per_magnetic_atom": -24}, {"order": "spins opposed in all of the Np–Np pairs at 4.00 Å, all at 5.51 Å, all at 5.59 Å and none at 7.16 Å", "energy_meV_per_magnetic_atom": -23}, {"order": "spins opposed in none of the Np–Np pairs at 4.00 Å, all at 5.51 Å, all at 5.59 Å and all at 7.16 Å", "energy_meV_per_magnetic_atom": -0.1}, {"order": "spins opposed in none of the Np–Np pairs at 4.00 Å, all at 5.51 Å, all at 5.59 Å and none at 7.16 Å", "energy_meV_per_magnetic_atom": -0.1}, {"order": "parallel spins", "energy_meV_per_magnetic_atom": 0}]}, "structure": {"cell": {"a": 7.996, "b": 11.102, "c": 7.177, "beta": 106.41}, "sites": [["Rb", "2a", 0, 0, 0], ["Np", "4b", 0.1296, 0.2519, 0.5304], ["Sb", "2a", 0.456, 0, 0.838], ["S", "2a", 0.1603, 0, 0.6175], ["S", "2a", 0.6445, 0, 0.6212], ["S", "4b", 0.3227, 0.1653, 0.2828], ["S", "4b", 0.3153, 0.3506, 0.2938], ["S", "4b", 0.4467, 0.2396, 0.7956]], "relaxed_in": "r²SCAN+rVV10", "starting_structure": "a guess, made by putting other elements into another crystal's structure, and relaxing or resizing it with learned potentials"}, "ground_state": {"method": "r²SCAN+rVV10", "program": "dft", "energy_above_hull_meV_per_atom": 0}, "notes_on_the_results": {"notes": ["By their coarse meshes of k-points, the list's energies can be several meV off.", "The magnetic order is undecided, since the lowest states are too close to rank with confidence. One of them has opposed spins and no net moment, and the values are for another. The pairs that S bridges at over 140° are Np–S–Np at 5.51 Å (154°) and 5.59 Å (156°).", "This is the lowest state found from ten collinear starts. The list's distances and energies, per Np, are from rougher runs with fewer k-points, on the structure relaxed from parallel spins. With the full k-points, and relaxed only where that promised a gain, the best other state lies 0.1 meV per Np higher. The list leaves out further states, from +2.0 up.", "The rougher runs and the final ones disagree by far more than their k-points explain, so they probably reached different fillings of the orbitals. So the differences from parallel spins in the list aren't couplings of the spins, and the order is in doubt."]}}